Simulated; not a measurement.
{"formula": "Li7NbO6", "space_group": "R3", "property": "point defect", "of": {"defect": "V on Li's site", "site": ["Li", "9b", 0.0065, 0.3886, 0.4619]}, "method": {"name": "r²SCAN supercell at one k-point, searched from several starting structures in PBEsol, relaxed in VASP, given its energies by single points in our DFT code, corrected for its size, and set against HSE06's band edges", "program": "VASP 6.6.1 for the supercells' structures, with our DFT code for their energies, our DFT code for the band edges and the permittivity, and pydefect 0.10.1 for the correction", "known_error": "Twenty-nine levels of Ti to Cu, nearly all in tetrahedral semiconductors, were 0.2 eV from measured ones on average, but both in gaps of over 3.5 eV were 0.8 too high; formation energies were 0.5 eV off for Schottky and Frenkel pairs, nearly all in halides, and a like calculation of neutral oxygen vacancies was 0.8 eV off. All those tests but the oxygen vacancies' had VASP's energies for the supercells, and not our DFT code's. The cells weren't relaxed again in our DFT code, which would usually change the energies only slightly. A capture's relaxation and emission peak are more sensitive to that."}, "notes": ["The remaining notes are on the crystal's structure and ground state.", "In a wide-gap oxide of Ti, V, Nb, Ta, Mo or W, the gap in r²SCAN is typically 0 to 15% below the measured edge of absorption, by our tests."], "caution": "Some of these results are doubtful; see the notes after them.", "values": {"host_band_gap_eV": 5.36, "stable_charges": [4, 3, 2, 1, 0, -1], "transition_levels": [{"charges": "+4/+3", "above_valence_band_eV": 2.02, "below_conduction_band_eV": 3.34}, {"charges": "+3/+2", "above_valence_band_eV": 2.63, "below_conduction_band_eV": 2.73}, {"charges": "+2/+1", "above_valence_band_eV": 3.71, "below_conduction_band_eV": 1.65}, {"charges": "+1/0", "above_valence_band_eV": 4.28, "below_conduction_band_eV": 1.08}, {"charges": "0/-1", "above_valence_band_eV": 5.02, "below_conduction_band_eV": 0.34}], "formation_energy_with_fermi_level_at_valence_band_top_eV": {"+4": null, "+3": -8.61, "+2": -5.99, "+1": -2.27, "0": 2.01, "-1": 7.03}, "formation_energy_with_fermi_level_in_mid_gap_eV": null, "growth_for_these_energies": {"favours_the_defect": "most", "chemical_potentials_from_elements_at_0_K_eV": {"V": null, "Li": null}, "in_equilibrium_with": null}, "unpaired_electrons": {"+4": 0, "+3": 1, "+2": 2, "+1": null, "0": 2, "-1": 3}}, "structure": {"cell": {"a": 5.516, "c": 14.576}, "sites": [["Li", "3a", 0, 0, 0], ["Li", "9b", 0.0065, 0.3886, 0.4619], ["Li", "9b", 0.0151, 0.7278, 0.5645], ["Nb", "3a", 0, 0, 0.3477], ["O", "9b", 0.0486, 0.6771, 0.095], ["O", "9b", 0.0549, 0.3531, 0.932]], "relaxed_in": "r²SCAN", "starting_structure": "a calculated one from the Materials Project"}, "ground_state": {"method": "r²SCAN", "program": "our DFT code", "energy_above_hull_meV_per_atom": 39, "magnetic_order": "none"}, "notes_on_the_results": {"notes": ["The perfect crystal gains by a distortion that a defect or a carrier set off in another calculation, so it is probably unstable at 0 K, and these numbers are for the undistorted form.", "Charges from +4 to −2 were calculated, in a supercell of 84 atoms whose images lie 9.7 Å apart. There, at one mean-value k-point, away from Γ, VASP relaxed 42 defect structures with PBEsol, and then, with r²SCAN, the best at each charge that the defect held. A relaxation stops, often at its first step in the second functional, once it is predicted to gain under 4 meV more in the first or 8 meV in the second, and that gain is counted. One that runs out of steps may have up to 50 meV left. The size correction (after Kumagai and Oba) uses a static permittivity of 12.5 to 15.8 by axis. Of the two sites on which it settled, it is on the one that is lowest at a charge of +4, by 0.74 eV in PBEsol. Its other charges were started only there, and on another site its levels may differ.", "Aligned by the mean electrostatic potential, HSE06's valence-band top lies 0.77 eV below r²SCAN's, and its conduction-band bottom 0.41 eV above r²SCAN's, whose gap is 4.19 eV with the supercell's settings. Unless it is said below, a deep level stays put while those edges move, so its depth changes by that edge's shift.", "The formation energies and levels are from single points in our DFT code with r²SCAN, at the same k-point, on the structures that VASP relaxed: the perfect cell's and the defect's at charges of +4, +3, +2, +1, 0, −1 and −2. The elements' energies are our DFT code's too, as the chemical potentials are. The structures, the spins, the orbitals that decide which states count and the relaxation that follows a capture are VASP's. So are r²SCAN's own gap and band edges above, and the energy by which the perfect crystal traps a carrier, which therefore compares only roughly with the energies here.", "At a charge of +4, it has 4 O at 1.72 Å, where Li had 4 O at 1.86 to 2.00 Å, and 2 Li atoms have moved 0.8 to 1.1 Å away from the defect's site. At a charge of +3, with one unpaired electron and 86% of the atoms' spin on one V, it has 4 O at 1.76 to 1.85 Å, where Li had 4 O at 1.86 to 2.00 Å, and one Li atom has moved 1.1 Å away from the defect's site. At a charge of +2, with two unpaired electrons and 87% of the atoms' spin on one V, it has 4 O at 1.84 to 1.94 Å, where Li had 4 O at 1.86 to 2.00 Å. At a charge of +1, with one unpaired electron and 73% of the atoms' spin on one V, it has 4 O at 1.89 to 2.05 Å, where Li had 4 O at 1.86 to 2.00 Å, and lies 0.3 Å off the site. At a charge of 0, with two unpaired electrons and 77% of the atoms' spin on one V, it has 5 O at 1.94 to 2.29 Å, where Li had 4 O at 1.86 to 2.00 Å, and lies 0.4 Å off the site.", "These energies put the crystal 39 meV per atom above its competing phases of other formulas, so it is taken as level with them, which narrows the chemical potentials' range or fixes them.", "It didn't settle on every site, so a lower one may have been missed. Where V has a partly filled d or f shell, its levels are less sure, since r²SCAN misplaces such a shell. The spin isn't settled, since with three unpaired electrons the charge of +1 lies only about 0.01 eV higher than with one.", "O₂ is taken as no richer than at 1000 K and 1 bar, and all else is at 0 K. With the Fermi level near enough to the valence-band top its energy is below zero, so it would form until it had pushed the Fermi level back.", "The size correction reaches 3.0 eV, so the energy at a charge of +4 and +3 is less sure. The level (0/−1) lies inside r²SCAN's own conduction band, and would leave the gap if it moved with that edge to HSE06's. By this method, the last electron at a charge of −1 is bound hardly more deeply, if at all, than one that traps itself in the perfect crystal, which gains 0.83 eV with its self-interaction avoided. So it may belong or pass to the host, and that charge may not be stable. Its structure at a charge of −1 isn't described here, and may differ by bonds that are broken or made. Only the nearest neighbours are listed, so longer bonds may be left out. In such a compound of Nb, HSE06's gap may be too wide as well as too narrow, and the levels' depths err with it. The edges' error also passes into the formation energies of charged states, and of those with a shallow or localised carrier.", "At one or more charges, the potentials at the distant atoms, on which the correction for the supercell's size is aligned, disagree among themselves. So that correction is unusually uncertain there, and the values that it's likeliest to spoil aren't given.", "A further or more stable competing phase may rule out the chemical potentials that this study found for its formation energies, so those potentials aren't given. That would shift all its formation energies alike, by up to some tenths of an eV, so some of them aren't given. The transition levels don't depend on the chemical potentials."]}, "run_times": {"this_property": ["Our DFT code, r²SCAN single point (14 atoms, 4×4×4 k-mesh): 5 s on 4 vCPUs (Intel Xeon Platinum 8124M).", "Our DFT code, HSE06 single point with band energies (14 atoms, 50 k-points, bands at 4 k-points): 50 s on 16 vCPUs (Intel Xeon).", "Our DFT code, r²SCAN single point with band energies (14 atoms, 196 k-points, bands at 4 k-points): 6 s on 4 vCPUs (AMD EPYC 9R45).", "Our DFT code, r²SCAN DFPT Γ-point phonons, permittivity and Born charges with their ground state (14 atoms, 4×4×4 k-mesh, further k-points of its own for the field's response): 20 s on 16 vCPUs (AMD EPYC).", "pydefect, finite-size charge corrections, 44 runs: 1 to 4 s each on 4 vCPUs, summing to 98 s.", "Our DFT code, r²SCAN single point, 8 runs (84 atoms, 1 k-point): from 20 s to 99 s (spin-polarised, charged cell) on 4 vCPUs (Intel Xeon), summing to 8.8 min.", "Its runs, timed or not, include those on the perfect crystal, and any on an element, but not those behind its hull of competing phases."]}}